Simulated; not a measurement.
{"series": "Core levels of the products of the adsorption of MeSO3H on hydroxylated crystalline oxides", "what_changes": "the oxide", "about": "These values are gathered from the members' own records, and the series may have further members that aren't given here. A pair of members is compared in the methods that have both. The methods disagree on it if two put it in opposite orders, each by more than any stated margin, and it's otherwise too close to tell if one is within that margin. Signs are counted likewise. A percentage is null where the mean size is within the margin. Agreement between methods doesn't show that they're right.", "quantities": [{"quantity": "S 2p3/2 binding energy from the clean face's vacuum level, in eV", "methods_and_checks": ["Plane-wave PAW DFT in VASP 6.6.1, as the difference of total energies with and without a core hole, corrected on a surface for the hole's periodic images. Each functional takes the same structure, which r²SCAN+rVV10 in our DFT code relaxed, mostly from a learned potential's proposal. Each element's binding energies are tied to one measured line, so the functionals' agreement on their size shows little, and it's their changes between members that test them. The runs have a frozen core, and on our test molecules r²SCAN's 2p shifts of Al, Si, P and S were on average 6 to 7% larger than all-electron PySCF's, by up to 0.6 eV, and some metals' were off by as large a share or more. A small shift whose initial- and final-state parts nearly cancel can be off by a larger one. A member with unlike atoms of an element gives the sort that its note names. Unless the quantity names an element, that atom can be of another element from one member to the next, as the one that binds comes first. Outside metals each face has its own zero, its vacuum level, so a change of binding energy between faces includes that of their potentials, and spectra wouldn't show it as it stands. Members can differ in their site and coverage, and their own records have the known errors."], "members": [{"member": "hydroxylated α-Al₂O₃(0001), with 15.3 bridging OH per nm²", "note": "2p3/2 of S in CH3O3S (which has no bond to the surface), bonded to 3 O and C; its sort is unchecked against measurements", "r²SCAN": 172.37, "HSE06": 172.53, "PBEsol": 172.06}, {"member": "hydroxylated anatase TiO₂(001), with 4.7 terminal OH per nm²", "note": "2p3/2 of S in CH3O3S, bonded to 3 O and C; its sort is unchecked against measurements", "r²SCAN": 174.2, "HSE06": 174.46, "PBEsol": 173.78}, {"member": "hydroxylated monoclinic ZrO₂(-111), with 4.5 bridging OH per nm²", "note": "2p3/2 of S in CH3O3S, bonded to 3 O and C; its sort is unchecked against measurements", "r²SCAN": 173.59, "HSE06": 173.79, "PBEsol": 173.22}, {"member": "hydroxylated monoclinic HfO₂(-111), with 2.3 terminal OH and 2.3 bridging OH per nm²", "note": "2p3/2 of S in CH3O3S, bonded to 3 O and C; its sort is unchecked against measurements", "r²SCAN": 173.4, "HSE06": 173.6, "PBEsol": 173.04}], "agreement": {"margin": 0.1, "all methods": {"on_each_member's_sign": {"agree": 4, "disagree": 0}, "on_each_pair's_order": {"agree": 6, "disagree": 0}}, "HSE06 against r²SCAN": {"on_each_member's_sign": {"agree": 4, "disagree": 0}, "on_each_pair's_order": {"agree": 6, "disagree": 0}, "mean_difference": 0.205, "mean_absolute_difference_as_percent_of_the_mean_size": 0.1, "mean_absolute_difference_in_changes_between_members_as_percent_of_their_mean_size": 5.3}, "PBEsol against r²SCAN": {"on_each_member's_sign": {"agree": 4, "disagree": 0}, "on_each_pair's_order": {"agree": 6, "disagree": 0}, "mean_difference": -0.365, "mean_absolute_difference_as_percent_of_the_mean_size": 0.2, "mean_absolute_difference_in_changes_between_members_as_percent_of_their_mean_size": 6.0}}}, {"quantity": "shift from free MeSO3H's S bonded to 3 O and C, in eV", "methods_and_checks": ["Plane-wave PAW DFT in VASP 6.6.1, as the difference of total energies with and without a core hole, corrected on a surface for the hole's periodic images. Each functional takes the same structure, which r²SCAN+rVV10 in our DFT code relaxed, mostly from a learned potential's proposal. Each element's binding energies are tied to one measured line, so the functionals' agreement on their size shows little, and it's their changes between members that test them. The runs have a frozen core, and on our test molecules r²SCAN's 2p shifts of Al, Si, P and S were on average 6 to 7% larger than all-electron PySCF's, by up to 0.6 eV, and some metals' were off by as large a share or more. A small shift whose initial- and final-state parts nearly cancel can be off by a larger one. A member with unlike atoms of an element gives the sort that its note names. Unless the quantity names an element, that atom can be of another element from one member to the next, as the one that binds comes first. Outside metals each face has its own zero, its vacuum level, so a change of binding energy between faces includes that of their potentials, and spectra wouldn't show it as it stands. Members can differ in their site and coverage, and their own records have the known errors."], "members": [{"member": "hydroxylated α-Al₂O₃(0001), with 15.3 bridging OH per nm²", "note": "2p3/2 of S in CH3O3S (which has no bond to the surface), bonded to 3 O and C; counted from free MeSO3H's S bonded to 3 O and C; its sort is unchecked against measurements", "r²SCAN": -2.49, "HSE06": -2.55, "PBEsol": -2.49}, {"member": "hydroxylated anatase TiO₂(001), with 4.7 terminal OH per nm²", "note": "2p3/2 of S in CH3O3S, bonded to 3 O and C; counted from free MeSO3H's S bonded to 3 O and C; its sort is unchecked against measurements", "r²SCAN": -0.67, "HSE06": -0.61, "PBEsol": -0.77}, {"member": "hydroxylated monoclinic ZrO₂(-111), with 4.5 bridging OH per nm²", "note": "2p3/2 of S in CH3O3S, bonded to 3 O and C; counted from free MeSO3H's S bonded to 3 O and C; its sort is unchecked against measurements", "r²SCAN": -1.28, "HSE06": -1.28, "PBEsol": -1.33}, {"member": "hydroxylated monoclinic HfO₂(-111), with 2.3 terminal OH and 2.3 bridging OH per nm²", "note": "2p3/2 of S in CH3O3S, bonded to 3 O and C; counted from free MeSO3H's S bonded to 3 O and C; its sort is unchecked against measurements", "r²SCAN": -1.47, "HSE06": -1.48, "PBEsol": -1.51}], "agreement": {"margin": 0.1, "all methods": {"on_each_member's_sign": {"agree": 4, "disagree": 0}, "on_each_pair's_order": {"agree": 6, "disagree": 0}}, "HSE06 against r²SCAN": {"on_each_member's_sign": {"agree": 4, "disagree": 0}, "on_each_pair's_order": {"agree": 6, "disagree": 0}, "mean_difference": -0.0025, "mean_absolute_difference_as_percent_of_the_mean_size": 2.2, "mean_absolute_difference_in_changes_between_members_as_percent_of_their_mean_size": 6.5}, "PBEsol against r²SCAN": {"on_each_member's_sign": {"agree": 4, "disagree": 0}, "on_each_pair's_order": {"agree": 6, "disagree": 0}, "mean_difference": -0.0475, "mean_absolute_difference_as_percent_of_the_mean_size": 3.2, "mean_absolute_difference_in_changes_between_members_as_percent_of_their_mean_size": 5.5}}}, {"quantity": "O 1s binding energy from the clean face's vacuum level, in eV", "methods_and_checks": ["Plane-wave PAW DFT in VASP 6.6.1, as the difference of total energies with and without a core hole, corrected on a surface for the hole's periodic images. Each functional takes the same structure, which r²SCAN+rVV10 in our DFT code relaxed, mostly from a learned potential's proposal. Each element's binding energies are tied to one measured line, so the functionals' agreement on their size shows little, and it's their changes between members that test them. The runs have a frozen core, and on our test molecules r²SCAN's 2p shifts of Al, Si, P and S were on average 6 to 7% larger than all-electron PySCF's, by up to 0.6 eV, and some metals' were off by as large a share or more. A small shift whose initial- and final-state parts nearly cancel can be off by a larger one. A member with unlike atoms of an element gives the sort that its note names. Unless the quantity names an element, that atom can be of another element from one member to the next, as the one that binds comes first. Outside metals each face has its own zero, its vacuum level, so a change of binding energy between faces includes that of their potentials, and spectra wouldn't show it as it stands. Members can differ in their site and coverage, and their own records have the known errors."], "members": [{"member": "hydroxylated α-Al₂O₃(0001), with 15.3 bridging OH per nm²", "note": "1s of O in CH3O3S (which has no bond to the surface), bonded to S; the mean of 2 at 535.89 and 1 at 536.14 in r²SCAN; its sort is unchecked against measurements", "r²SCAN": 535.97, "HSE06": 535.93, "PBEsol": 536.04}, {"member": "hydroxylated anatase TiO₂(001), with 4.7 terminal OH per nm²", "note": "1s of O in CH3O3S, bonded to S, and to Ti of the surface; its sort is unchecked against measurements", "r²SCAN": 537.7, "HSE06": 537.76, "PBEsol": 537.67}, {"member": "hydroxylated monoclinic ZrO₂(-111), with 4.5 bridging OH per nm²", "note": "1s of O in CH3O3S, bonded to S, and to Zr of the surface; its sort is unchecked against measurements", "r²SCAN": 537.16, "HSE06": 537.15, "PBEsol": 537.17}, {"member": "hydroxylated monoclinic HfO₂(-111), with 2.3 terminal OH and 2.3 bridging OH per nm²", "note": "1s of O in CH3O3S, bonded to S, and to Hf of the surface; its sort is unchecked against measurements", "r²SCAN": 537.02, "HSE06": 537.01, "PBEsol": 537.03}], "agreement": {"margin": 0.1, "all methods": {"on_each_member's_sign": {"agree": 4, "disagree": 0}, "on_each_pair's_order": {"agree": 6, "disagree": 0}}, "HSE06 against r²SCAN": {"on_each_member's_sign": {"agree": 4, "disagree": 0}, "on_each_pair's_order": {"agree": 6, "disagree": 0}, "mean_difference": 0.0, "mean_absolute_difference_as_percent_of_the_mean_size": 0.0, "mean_absolute_difference_in_changes_between_members_as_percent_of_their_mean_size": 5.6}, "PBEsol against r²SCAN": {"on_each_member's_sign": {"agree": 4, "disagree": 0}, "on_each_pair's_order": {"agree": 6, "disagree": 0}, "mean_difference": 0.015, "mean_absolute_difference_as_percent_of_the_mean_size": 0.0, "mean_absolute_difference_in_changes_between_members_as_percent_of_their_mean_size": 5.6}}}, {"quantity": "shift from free MeSO3H's O bonded to S, in eV", "methods_and_checks": ["Plane-wave PAW DFT in VASP 6.6.1, as the difference of total energies with and without a core hole, corrected on a surface for the hole's periodic images. Each functional takes the same structure, which r²SCAN+rVV10 in our DFT code relaxed, mostly from a learned potential's proposal. Each element's binding energies are tied to one measured line, so the functionals' agreement on their size shows little, and it's their changes between members that test them. The runs have a frozen core, and on our test molecules r²SCAN's 2p shifts of Al, Si, P and S were on average 6 to 7% larger than all-electron PySCF's, by up to 0.6 eV, and some metals' were off by as large a share or more. A small shift whose initial- and final-state parts nearly cancel can be off by a larger one. A member with unlike atoms of an element gives the sort that its note names. Unless the quantity names an element, that atom can be of another element from one member to the next, as the one that binds comes first. Outside metals each face has its own zero, its vacuum level, so a change of binding energy between faces includes that of their potentials, and spectra wouldn't show it as it stands. Members can differ in their site and coverage, and their own records have the known errors."], "members": [{"member": "hydroxylated α-Al₂O₃(0001), with 15.3 bridging OH per nm²", "note": "1s of O in CH3O3S (which has no bond to the surface), bonded to S; the mean of 2 at -2.55 and 1 at -2.30 in r²SCAN; counted from free MeSO3H's O bonded to S; its sort is unchecked against measurements", "r²SCAN": -2.47, "HSE06": -2.52, "PBEsol": -2.48}, {"member": "hydroxylated anatase TiO₂(001), with 4.7 terminal OH per nm²", "note": "1s of O in CH3O3S, bonded to S, and to Ti of the surface; counted from free MeSO3H's O bonded to S; its sort is unchecked against measurements", "r²SCAN": -0.74, "HSE06": -0.68, "PBEsol": -0.85}, {"member": "hydroxylated monoclinic ZrO₂(-111), with 4.5 bridging OH per nm²", "note": "1s of O in CH3O3S, bonded to S, and to Zr of the surface; counted from free MeSO3H's O bonded to S; its sort is unchecked against measurements", "r²SCAN": -1.28, "HSE06": -1.29, "PBEsol": -1.35}, {"member": "hydroxylated monoclinic HfO₂(-111), with 2.3 terminal OH and 2.3 bridging OH per nm²", "note": "1s of O in CH3O3S, bonded to S, and to Hf of the surface; counted from free MeSO3H's O bonded to S; its sort is unchecked against measurements", "r²SCAN": -1.42, "HSE06": -1.44, "PBEsol": -1.49}], "agreement": {"margin": 0.1, "all methods": {"on_each_member's_sign": {"agree": 4, "disagree": 0}, "on_each_pair's_order": {"agree": 6, "disagree": 0}}, "HSE06 against r²SCAN": {"on_each_member's_sign": {"agree": 4, "disagree": 0}, "on_each_pair's_order": {"agree": 6, "disagree": 0}, "mean_difference": -0.005, "mean_absolute_difference_as_percent_of_the_mean_size": 2.4, "mean_absolute_difference_in_changes_between_members_as_percent_of_their_mean_size": 6.4}, "PBEsol against r²SCAN": {"on_each_member's_sign": {"agree": 4, "disagree": 0}, "on_each_pair's_order": {"agree": 6, "disagree": 0}, "mean_difference": -0.065, "mean_absolute_difference_as_percent_of_the_mean_size": 4.4, "mean_absolute_difference_in_changes_between_members_as_percent_of_their_mean_size": 5.6}}}, {"quantity": "C 1s binding energy from the clean face's vacuum level, in eV", "methods_and_checks": ["Plane-wave PAW DFT in VASP 6.6.1, as the difference of total energies with and without a core hole, corrected on a surface for the hole's periodic images. Each functional takes the same structure, which r²SCAN+rVV10 in our DFT code relaxed, mostly from a learned potential's proposal. Each element's binding energies are tied to one measured line, so the functionals' agreement on their size shows little, and it's their changes between members that test them. The runs have a frozen core, and on our test molecules r²SCAN's 2p shifts of Al, Si, P and S were on average 6 to 7% larger than all-electron PySCF's, by up to 0.6 eV, and some metals' were off by as large a share or more. A small shift whose initial- and final-state parts nearly cancel can be off by a larger one. A member with unlike atoms of an element gives the sort that its note names. Unless the quantity names an element, that atom can be of another element from one member to the next, as the one that binds comes first. Outside metals each face has its own zero, its vacuum level, so a change of binding energy between faces includes that of their potentials, and spectra wouldn't show it as it stands. Members can differ in their site and coverage, and their own records have the known errors."], "members": [{"member": "hydroxylated α-Al₂O₃(0001), with 15.3 bridging OH per nm²", "note": "1s of C in CH3O3S (which has no bond to the surface), bonded to 3 H and S; its sort is unchecked against measurements", "r²SCAN": 290.07, "HSE06": 290.11, "PBEsol": 290.04}, {"member": "hydroxylated anatase TiO₂(001), with 4.7 terminal OH per nm²", "note": "1s of C in CH3O3S, bonded to 3 H and S; its sort is unchecked against measurements", "r²SCAN": 291.62, "HSE06": 291.75, "PBEsol": 291.52}, {"member": "hydroxylated monoclinic ZrO₂(-111), with 4.5 bridging OH per nm²", "note": "1s of C in CH3O3S, bonded to 3 H and S; its sort is unchecked against measurements", "r²SCAN": 291.12, "HSE06": 291.2, "PBEsol": 291.06}, {"member": "hydroxylated monoclinic HfO₂(-111), with 2.3 terminal OH and 2.3 bridging OH per nm²", "note": "1s of C in CH3O3S, bonded to 3 H and S; its sort is unchecked against measurements", "r²SCAN": 290.69, "HSE06": 290.75, "PBEsol": 290.63}], "agreement": {"margin": 0.1, "all methods": {"on_each_member's_sign": {"agree": 4, "disagree": 0}, "on_each_pair's_order": {"agree": 6, "disagree": 0}}, "HSE06 against r²SCAN": {"on_each_member's_sign": {"agree": 4, "disagree": 0}, "on_each_pair's_order": {"agree": 6, "disagree": 0}, "mean_difference": 0.0775, "mean_absolute_difference_as_percent_of_the_mean_size": 0.0, "mean_absolute_difference_in_changes_between_members_as_percent_of_their_mean_size": 5.7}, "PBEsol against r²SCAN": {"on_each_member's_sign": {"agree": 4, "disagree": 0}, "on_each_pair's_order": {"agree": 6, "disagree": 0}, "mean_difference": -0.0625, "mean_absolute_difference_as_percent_of_the_mean_size": 0.0, "mean_absolute_difference_in_changes_between_members_as_percent_of_their_mean_size": 4.1}}}, {"quantity": "shift from free MeSO3H's C bonded to 3 H and S, in eV", "methods_and_checks": ["Plane-wave PAW DFT in VASP 6.6.1, as the difference of total energies with and without a core hole, corrected on a surface for the hole's periodic images. Each functional takes the same structure, which r²SCAN+rVV10 in our DFT code relaxed, mostly from a learned potential's proposal. Each element's binding energies are tied to one measured line, so the functionals' agreement on their size shows little, and it's their changes between members that test them. The runs have a frozen core, and on our test molecules r²SCAN's 2p shifts of Al, Si, P and S were on average 6 to 7% larger than all-electron PySCF's, by up to 0.6 eV, and some metals' were off by as large a share or more. A small shift whose initial- and final-state parts nearly cancel can be off by a larger one. A member with unlike atoms of an element gives the sort that its note names. Unless the quantity names an element, that atom can be of another element from one member to the next, as the one that binds comes first. Outside metals each face has its own zero, its vacuum level, so a change of binding energy between faces includes that of their potentials, and spectra wouldn't show it as it stands. Members can differ in their site and coverage, and their own records have the known errors."], "members": [{"member": "hydroxylated α-Al₂O₃(0001), with 15.3 bridging OH per nm²", "note": "1s of C in CH3O3S (which has no bond to the surface), bonded to 3 H and S; counted from free MeSO3H's C bonded to 3 H and S; its sort is unchecked against measurements", "r²SCAN": -2.06, "HSE06": -2.1, "PBEsol": -2.06}, {"member": "hydroxylated anatase TiO₂(001), with 4.7 terminal OH per nm²", "note": "1s of C in CH3O3S, bonded to 3 H and S; counted from free MeSO3H's C bonded to 3 H and S; its sort is unchecked against measurements", "r²SCAN": -0.52, "HSE06": -0.46, "PBEsol": -0.58}, {"member": "hydroxylated monoclinic ZrO₂(-111), with 4.5 bridging OH per nm²", "note": "1s of C in CH3O3S, bonded to 3 H and S; counted from free MeSO3H's C bonded to 3 H and S; its sort is unchecked against measurements", "r²SCAN": -1.01, "HSE06": -1.0, "PBEsol": -1.05}, {"member": "hydroxylated monoclinic HfO₂(-111), with 2.3 terminal OH and 2.3 bridging OH per nm²", "note": "1s of C in CH3O3S, bonded to 3 H and S; counted from free MeSO3H's C bonded to 3 H and S; its sort is unchecked against measurements", "r²SCAN": -1.45, "HSE06": -1.45, "PBEsol": -1.48}], "agreement": {"margin": 0.1, "all methods": {"on_each_member's_sign": {"agree": 4, "disagree": 0}, "on_each_pair's_order": {"agree": 6, "disagree": 0}}, "HSE06 against r²SCAN": {"on_each_member's_sign": {"agree": 4, "disagree": 0}, "on_each_pair's_order": {"agree": 6, "disagree": 0}, "mean_difference": 0.0075, "mean_absolute_difference_as_percent_of_the_mean_size": 2.2, "mean_absolute_difference_in_changes_between_members_as_percent_of_their_mean_size": 6.1}, "PBEsol against r²SCAN": {"on_each_member's_sign": {"agree": 4, "disagree": 0}, "on_each_pair's_order": {"agree": 6, "disagree": 0}, "mean_difference": -0.0325, "mean_absolute_difference_as_percent_of_the_mean_size": 2.6, "mean_absolute_difference_in_changes_between_members_as_percent_of_their_mean_size": 3.8}}}, {"quantity": "shift from the substrate's own line, of a surface atom that the species has changed, in eV", "methods_and_checks": ["Plane-wave PAW DFT in VASP 6.6.1, as the difference of total energies with and without a core hole, corrected on a surface for the hole's periodic images. Each functional takes the same structure, which r²SCAN+rVV10 in our DFT code relaxed, mostly from a learned potential's proposal. Each element's binding energies are tied to one measured line, so the functionals' agreement on their size shows little, and it's their changes between members that test them. The runs have a frozen core, and on our test molecules r²SCAN's 2p shifts of Al, Si, P and S were on average 6 to 7% larger than all-electron PySCF's, by up to 0.6 eV, and some metals' were off by as large a share or more. A small shift whose initial- and final-state parts nearly cancel can be off by a larger one. A member with unlike atoms of an element gives the sort that its note names. Unless the quantity names an element, that atom can be of another element from one member to the next, as the one that binds comes first. Outside metals each face has its own zero, its vacuum level, so a change of binding energy between faces includes that of their potentials, and spectra wouldn't show it as it stands. Members can differ in their site and coverage, and their own records have the known errors."], "members": [{"member": "hydroxylated α-Al₂O₃(0001), with 15.3 bridging OH per nm²", "note": "1s of surface O bonded to 2 H and 2 Al; its sort is unchecked against measurements", "r²SCAN": 3.38, "HSE06": 3.4, "PBEsol": 3.16}, {"member": "hydroxylated anatase TiO₂(001), with 4.7 terminal OH per nm²", "note": "2p3/2 of surface Ti bonded to 5 O, and to O of the species; its sort is unchecked against measurements", "r²SCAN": 0.09, "HSE06": 0.06, "PBEsol": 0.1}, {"member": "hydroxylated monoclinic ZrO₂(-111), with 4.5 bridging OH per nm²", "note": "3d5/2 of surface Zr bonded to 6 O, and to O of the species; the mean of 1 at -0.23 and 1 at 0.16 in r²SCAN; its sort is unchecked against measurements", "r²SCAN": -0.03, "HSE06": -0.03, "PBEsol": -0.03}, {"member": "hydroxylated monoclinic HfO₂(-111), with 2.3 terminal OH and 2.3 bridging OH per nm²", "note": "4f7/2 of surface Hf bonded to 6 O, and to O of the species; its sort is unchecked against measurements", "r²SCAN": 0.13, "HSE06": 0.14, "PBEsol": 0.13}], "agreement": {"margin": 0.1, "all methods": {"on_each_member's_sign": {"agree": 2, "disagree": 0, "too_close_to_tell": 2}, "on_each_pair's_order": {"agree": 4, "disagree": 0, "too_close_to_tell": 2}}, "HSE06 against r²SCAN": {"on_each_member's_sign": {"agree": 2, "disagree": 0, "too_close_to_tell": 2}, "on_each_pair's_order": {"agree": 4, "disagree": 0, "too_close_to_tell": 2}, "mean_difference": 0.0, "mean_absolute_difference_as_percent_of_the_mean_size": 1.7, "mean_absolute_difference_in_changes_between_members_as_percent_of_their_mean_size": 1.6}, "PBEsol against r²SCAN": {"on_each_member's_sign": {"agree": 2, "disagree": 0, "too_close_to_tell": 2}, "on_each_pair's_order": {"agree": 5, "disagree": 0, "too_close_to_tell": 1}, "mean_difference": -0.0525, "mean_absolute_difference_as_percent_of_the_mean_size": 6.3, "mean_absolute_difference_in_changes_between_members_as_percent_of_their_mean_size": 6.7}}}]}